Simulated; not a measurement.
{"formula": "Sr3Pd6PtB2", "space_group": "R-3m", "property": "Bader charges", "method": {"name": "r²SCAN, with Bader's analysis of the density", "program": "our DFT code", "known_error": "In our tests on over 100 crystals, our DFT code's and VASP's mean charges of an element differed by 0.01 e in the median, and by about 0.3 e at most, in perchlorates, where our DFT code's match a calculation with all the electrons."}, "notes": ["A Bader charge is not an oxidation state: in a salt it's usually smaller, and in an alloy it also counts how the atoms share the space.", "Our own script averages the atoms' charges, and gives any maximum of the density on a bond between two like atoms of a non-metal or metalloid to those atoms.", "Electrons between the atoms, as in an electride, count as an atom's unless the density has a maximum there.", "The values leave out spin–orbit coupling."], "values": {"mean_charges_e": {"Sr": 1.34, "Pd": -0.51, "Pt": -1.11, "B": 0.09}, "mean_basin_volumes_Å3": {"Sr": 17.6, "Pd": 19.3, "Pt": 26.1, "B": 7.6}}, "structure": {"cell": {"a": 5.597, "c": 23.248}, "sites": [["Sr", "3a", 0, 0, 0], ["Sr", "6c", 0, 0, 0.145], ["Pd", "18h", 0.1646, 0.8354, 0.3963], ["Pt", "3b", 0, 0, 0.5], ["B", "6c", 0, 0, 0.3306]], "relaxed_in": "r²SCAN", "starting_structure": "a calculated one from the Open Quantum Materials Database"}, "ground_state": {"method": "r²SCAN", "program": "our DFT code", "energy_above_hull_meV_per_atom": 3, "magnetic_order": "none"}, "run_times": {"this_property": ["Our DFT code, r²SCAN single point with Bader charges (12 atoms, 500 k-points): 40 s on 4 vCPUs (AMD EPYC)."]}}